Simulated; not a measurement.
{"formula": "HfVNi2Cu2Al2", "space_group": "P-4m2", "property": "electric field gradients and quadrupole couplings", "method": {"name": "r²SCAN", "program": "our DFT code", "known_error": "In our tests on 74 crystals, none a known magnet or with a U, 83 quadrupole couplings lay typically 10% from the measured ones, but small ones can be far off, and in four salts with nearly degenerate d orbitals Fe's Mössbauer splittings were mostly 1.6 to 3 times too large."}, "notes": ["The gradients are for atoms at rest. Vzz is the tensor's principal value of largest size. A coupling is the size of eQVzz/h, for the isotope's tabulated quadrupole moment Q (Stone, IAEA, INDC(NDS)-0833, 2021). A site's number counts its element's sites in the structure's order.", "Spin–orbit coupling is left out, which can move the gradients at and beside Hf. In our tests it moved some heavy elements' by next to nothing, and Bi's in Bi₂Se₃ by over half.", "The gradient at Ni is less sure than the known error says. In our repeats of gradients over 0.3 × 10²¹ V/m² that passed our other checks, our DFT code's and VASP's sizes differed by over a quarter at 17 of 48 sites of Ni and 12 of 44 of Ir, against 4% of all others."], "caution": "Some of these results are doubtful; see the notes after them.", "structure": {"cell": {"a": 4.195, "c": 6.009}, "sites": [["Hf", "1a", 0, 0, 0], ["V", "1c", 0.5, 0.5, 0.5], ["Ni", "2g", 0, 0.5, 0.2705], ["Cu", "2g", 0, 0.5, 0.7301], ["Al", "1b", 0.5, 0.5, 0], ["Al", "1d", 0, 0, 0.5]], "relaxed_in": "r²SCAN", "starting_structure": "a calculated one from the Open Quantum Materials Database"}, "values": {"sites": {"Hf": {"Vzz_1e21_V_per_m2": -3.19, "asymmetry": 0.09, "isotope": "177Hf", "quadrupole_coupling_size_MHz": 260, "highest_NQR_line_MHz": 55.6}, "V": {"Vzz_1e21_V_per_m2": 1.39, "asymmetry": 0.1, "isotope": "51V", "quadrupole_coupling_size_MHz": 1.75, "highest_NQR_line_MHz": 0.375}, "Ni": {"Vzz_1e21_V_per_m2": 0.86, "asymmetry": 0.63, "isotope": "61Ni", "quadrupole_coupling_size_MHz": 3.36, "highest_NQR_line_MHz": 1.79}, "Cu": {"Vzz_1e21_V_per_m2": -0.1, "asymmetry": 0.15, "Vzz_axis": "along c (towards a neighbouring Ni)", "isotope": "63Cu", "quadrupole_coupling_size_MHz": 0.553, "highest_NQR_line_MHz": 0.278}, "Al1": {"Vzz_1e21_V_per_m2": 0.64, "asymmetry": 0.05, "isotope": "27Al", "quadrupole_coupling_size_MHz": 2.27, "highest_NQR_line_MHz": 0.68}, "Al2": {"Vzz_1e21_V_per_m2": -0.24, "asymmetry": 0.15, "isotope": "27Al", "quadrupole_coupling_size_MHz": 0.833, "highest_NQR_line_MHz": 0.249}}}, "ground_state": {"method": "r²SCAN", "program": "our DFT code", "energy_above_hull_meV_per_atom": 67, "magnetic_order": "antiferromagnetic", "kind_of_order_is_decided_in_this_method": false}, "notes_on_the_results": {"notes": ["At Cu, a coarser mesh of k-points changes the gradient by 21%.", "By Löwdin's projections, Cu's d orbitals hold 9.67 electrons, and dxy + dx²−y² − (dxz + dyz)/2 − dz² is 0.00, with z along the axis of Vzz. These counts move charge from anions to cations, so they compare only between sites with like neighbours, and to about 0.03 electron. A positive imbalance makes Vzz more positive, but uneven p orbitals, which aren't counted, often outweigh it.", "At Hf, V, Ni, Al1 and Al2, a coarser mesh of k-points may change the gradient by up to a quarter, or by 0.04 × 10²¹ V/m² where it is small.", "The gradients are those of the magnetic state, whose order, uneven filling of the orbitals or slight distortion can give a site a gradient or an asymmetry that the structure's symmetry forbids. Where it makes a site's atoms differ, the largest is given. Vzz runs from −0.104 to −0.077 at Cu. An NQR line leaves out the hyperfine field of that order, which would split it.", "The remaining notes are on the crystal's structure and ground state.", "The magnetic order is undecided, since the lowest states are too close to rank with confidence. Only some starts reach its moments, and DFT often gives such a metal moments that the real one lacks, so this one's may not be real."]}, "run_times": {"this_property": ["Our DFT code, r²SCAN single point with electric field gradients, 2 runs (16 atoms, spin-polarised): 97 s (384 k-points) and 3.1 min (864 k-points) on 16 vCPUs (AMD EPYC).", "Our DFT code, r²SCAN single point (16 atoms, 432 k-points, spin-polarised): 1.9 min on 16 vCPUs (AMD EPYC).", "Together these used 1.8 vCPU-hours."]}}